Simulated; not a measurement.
{"formula": "Sc3MgO", "space_group": "Pmmm", "property": "electric field gradients and quadrupole couplings", "method": {"name": "r²SCAN", "program": "dft", "known_error": "In our tests on 74 crystals, 83 quadrupole couplings of various elements lay typically 10% from the measured ones, and within 25% four times in five, though small ones can be far off."}, "notes": ["The gradients are for atoms at rest. Vzz is the tensor's principal value of largest size. A coupling is the size of eQVzz/h, for the isotope's tabulated quadrupole moment Q (Stone, IAEA, INDC(NDS)-0833, 2021). A site's number counts its element's sites in the structure's order."], "caution": "Some of these results are doubtful; see the notes after them.", "structure": {"cell": {"a": 3.302, "b": 4.335, "c": 6.493}, "sites": [["Sc", "1a", 0, 0, 0], ["Sc", "2t", 0.5, 0.5, 0.2362], ["Mg", "1c", 0, 0, 0.5], ["O", "1e", 0, 0.5, 0]], "relaxed_in": "r²SCAN", "starting_structure": "a calculated one from the Alexandria database"}, "values": {"sites": {"Sc1": {"Vzz_1e21_V_per_m2": 3.51, "asymmetry": 0.29, "Vzz_axis": "along c", "isotope": "45Sc", "quadrupole_coupling_size_MHz": 18.7, "highest_NQR_line_MHz": 3.97}, "Sc2": {"Vzz_1e21_V_per_m2": 0.19, "asymmetry": 0.72, "Vzz_axis": "along b", "isotope": "45Sc", "quadrupole_coupling_size_MHz": 0.986, "highest_NQR_line_MHz": 0.2}, "Mg": {"Vzz_1e21_V_per_m2": 1.52, "asymmetry": 0.39, "isotope": "25Mg", "quadrupole_coupling_size_MHz": 7.3, "highest_NQR_line_MHz": 2.13}, "O": {"Vzz_1e21_V_per_m2": -2.44, "asymmetry": 0.31, "isotope": "17O", "quadrupole_coupling_size_MHz": 1.51, "highest_NQR_line_MHz": 0.445}}}, "ground_state": {"method": "r²SCAN", "program": "dft", "energy_above_hull_meV_per_atom": 44, "magnetic_order": "none"}, "notes_on_the_results": {"notes": ["At Sc2, a coarser mesh of k-points changes the gradient by 6%.", "At Mg and O, a coarser mesh of k-points may change the gradient by up to a quarter, or by 0.04 × 10²¹ V/m² where it is small.", "The remaining notes are on the crystal's structure and ground state.", "The crystal lies 44 meV per atom above another structure of this formula, one from OQMD in space group Pm-3m."]}, "run_times": {"this_property": ["r²SCAN single point with electric field gradients (5 atoms, 4,212 k-points): 11 s on 16 vCPUs (AMD EPYC).", "r²SCAN single point with electric field gradients (5 atoms, 1,960 k-points): 19 s on 4 vCPUs (AMD EPYC).", "Together these used 4.2 vCPU-minutes."]}}